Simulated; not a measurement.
{"subject": "Diffusion of one Ag adatom on monolayer 1T-HfS₂", "series": ["Adatoms on monolayer 1T-HfS₂, in which the adatom changes", "Ag adatoms on free-standing monolayers, in which the monolayer changes"], "substrate": "The cell has Hf₁₆S₃₂ and one adatom, in 14.53 × 14.53 Å at 60°, and is 18.4 Å high. The sheet is free-standing, with no atom held, and its unstrained r²SCAN+rVV10 lattice constant is 3.634 Å. The clean slab was relaxed in each semilocal method, also from one random shake, which found nothing lower by over 0.02 eV.", "method": {"r²SCAN+rVV10": "Plane-wave PAW in the DFT code, with a cutoff of 450 eV (the middle of a smooth one), 2 × 2 k-points centred on Γ, Gaussian smearing of 0.01 eV extrapolated to zero, and a dipole correction. Spin is collinear, with a free moment. Each site and saddle is converged to 0.03 eV/Å on DFT's own forces, and each saddle's DFT curvature along its path is negative or nearly zero, unless a doubt says otherwise. Forces had an SCF tolerance of 1e-6 eV an atom, which is looser than the default. Each energy had the default, and the program's search for lower electronic states.", "rev-vdW-DF2": "Converged in the same way at its own lattice constant (-0.1%), with a cutoff of 420 eV. Its points began at r²SCAN+rVV10's, and it had no search of its own for other sites or paths.", "PBEsol": "Converged in the same way at its own lattice constant (-1.0%), with a cutoff of 420 eV. Its points began at r²SCAN+rVV10's, and it had no search of its own for other sites or paths.", "HSE06+D3(BJ)": "Single points on r²SCAN+rVV10's structures, at 420 eV, with the search for lower electronic states. D3 has its published weights, under which its coefficients can jump along a path, so the barriers are HSE06's without it. Only each route's highest saddle was repeated.", "search": "The learned potential PET-MAD-S v1.6.0, corrected to this case's 11 r²SCAN+rVV10 points, proposed the structures. From 8 unlike places it found 2 sites and traced 1 path between sites. Exchange with the surface's atoms isn't covered. Every energy here is DFT's, but which sites a saddle joins, and the stability of each point in other directions, rest on that corrected potential.", "left_out": "The energies have no zero-point or thermal part, and no spin–orbit coupling. The cell is neutral, and the surface has no defects but those named."}, "known_errors": ["Against 87 measured barriers on flat faces, mostly of metals, r²SCAN+rVV10's median error is 26% (0.08 eV), more often too high than too low, which misses our mark of 20%. Between cases that share an adatom or a substrate and differ by over 0.1 eV, it has the right order in 169 of 186 pairs, with a mean error of 47% of the mean difference. The measurements have errors too, and those of different laboratories sometimes differ severalfold. Only 9 of them aren't on metals (Ge(001), Si(001), TiO2(110), graphene), and there the median error is 31% (0.09 eV), or 26% in PBEsol.", "Against 26 measured adsorption energies of metal atoms, nearly all on metals, r²SCAN+rVV10's median error is 26% (0.53 eV; always guessing the measured median gives 15%), and it binds too strongly in 21. That misses our mark of 10%.", "A harder search from other starts, begun on another potential, was made for 10 random cases of this sort. It changed 1 of 8 barriers by over 0.03 eV (+0.03 eV), and 1 more had a value in only one of the searches. Rearranged structures are only met by chance, and it met one over 0.1 eV below the usual search's lowest in none of those cases. In one its lowest site was 0.4 eV (15%) higher.", "In 5 random cases on sheets, a wider cell changed barriers by a mean of 0.01 eV (2% of their mean size) and at most 0.02 eV, and adsorption energies by a mean of 0.03 eV (1% of their mean size) and at most 0.08 eV. In 1 case the larger cell gave no barrier."], "meanings": "An adsorption energy is from the clean slab and the free atom, and is negative where the atom binds. A barrier for hopping is the highest saddle on the lowest route that was found from the adatom's lowest site to a copy of it, less that site's energy. A structure counts as rearranged, and not as a site, if an atom of the slab has left its place, or if the adatom lies over 2 Å below where it would touch the slab from above (by covalent radii).", "doubts": ["Some of these results are doubtful; see the notes after them."], "energies_eV": {"barrier for hopping, in the easiest direction": {"r²SCAN+rVV10": 0.159, "rev-vdW-DF2": 0.155, "PBEsol": 0.2, "HSE06": 0.135}, "adsorption energy": {"r²SCAN+rVV10": -1.482, "rev-vdW-DF2": -1.311, "PBEsol": -1.703, "HSE06+D3(BJ)": -1.388}}, "agreement_between_methods": ["The barrier for hopping spans 0.065 eV among these 4 methods, or 40% of their mean size.", "The adsorption energy spans 0.392 eV among these 4 methods, or 27% of their mean size.", "They agree on the sign of each energy that more than one of them gives."], "rates_per_second": {"about": "At 25, 100, 250 and 400 °C, for crossing one copy of that saddle from the site that its barrier counts from, by transition-state theory with no tunnelling or recrossing. Every method takes r²SCAN+rVV10's prefactors, which treat the adatom alone, on a held slab, as a quantum harmonic oscillator. The prefactors haven't been checked against measurements, and an error of 0.1 eV in a barrier changes a rate 49-fold at 25 °C and 5.6-fold at 400 °C.", "hopping, in the easiest direction": {"prefactor": "1.4e12, 1.4e12, 1.4e12, 1.4e12 (from vibrations of 2.2, 2.2 and 3.1 THz at the site, and 3.0 and 3.3 THz across the saddle)", "note": "The barrier is under 3 kT from 250 °C in HSE06, and from 400 °C in r²SCAN+rVV10 and rev-vdW-DF2. The motion is then no longer by separate hops, and the rate is only a scale.", "r²SCAN+rVV10": "2.9e9, 1.0e10, 4.2e10, 9.1e10", "rev-vdW-DF2": "3.4e9, 1.1e10, 4.5e10, 9.8e10", "PBEsol": "5.9e8, 2.8e9, 1.7e10, 4.5e10", "HSE06": "7.4e9, 2.1e10, 7.1e10, 1.4e11", "fastest_over_slowest": "13, 7.5, 4.2, 3.1"}}, "routes_in_r²SCAN+rVV10": {"barrier for hopping, in the easiest direction": "Routes of this height span the whole plane. On the corrected potential one of them has 2 moves, of 2.1 and 2.1 Å, and advances by (1.8, -3.2) Å."}, "sites_and_saddles_in_r²SCAN+rVV10": {"lowest site": {"place": "the site above Hf", "nearest_neighbours_A": "3 S at 2.56, 1 Hf at 3.03", "height_over_the_clean_slab's_outermost_atom_A": 1.43, "most_displaced_atom_of_the_slab": "Hf, by 0.16 Å", "adatom's_Bader_charge_e": 0.54, "adatom's_Hirshfeld_moment_muB": 0.0, "cell's_moment_muB": 0.5, "atoms_around_the_adatom_A": "Ag 0.00 0.00 0.00; S 1.83 1.06 -1.44; S -1.83 1.06 -1.44; S 0.00 -2.11 -1.44; Hf 0.00 0.00 -3.03; S 3.62 -2.09 -1.42; S 0.00 4.18 -1.42; S -3.62 -2.09 -1.42"}, "saddle of the hop": {"energy_over_the_lowest_site_eV": 0.159, "place": "0.9 Å from the site above a chalcogen of the lower plane", "nearest_neighbours_A": "2 S at 2.44, 1 Hf at 3.27", "height_over_the_clean_slab's_outermost_atom_A": 1.54, "most_displaced_atom_of_the_slab": "Hf, by 0.08 Å", "adatom's_Bader_charge_e": 0.55, "adatom's_Hirshfeld_moment_muB": 0.0, "cell's_moment_muB": 0.5, "adatom's_rough_share_of_the_motion_along_the_path": 0.97, "atoms_around_the_adatom_A": "Ag 0.00 0.00 0.00; S 1.89 -0.12 -1.55; S -1.89 -0.12 -1.55; Hf 0.00 -1.20 -3.04; S 0.00 2.98 -1.53; S 0.00 -3.24 -1.53; Hf 1.83 2.01 -3.04; Hf -1.83 2.01 -3.04"}, "other site 1": {"energy_over_the_lowest_site_eV": 0.029, "place": "the site above a chalcogen of the lower plane", "nearest_neighbours_A": "2 S at 2.51, 1 S at 2.52, 1 Hf at 3.49, 2 Hf at 3.50", "height_over_the_clean_slab's_outermost_atom_A": 1.31, "most_displaced_atom_of_the_slab": "S, by 0.07 Å", "adatom's_Bader_charge_e": 0.54, "adatom's_Hirshfeld_moment_muB": 0.0, "cell's_moment_muB": 0.5, "atoms_around_the_adatom_A": "Ag 0.00 0.00 0.00; S -1.87 -1.08 -1.28; S 1.87 -1.08 -1.28; S 0.00 2.16 -1.28; Hf 0.00 -2.13 -2.77; Hf -1.85 1.07 -2.77; Hf 1.85 1.07 -2.77; S 0.00 0.00 -4.15"}}, "clean_surface": {"band_edges_on_a_Γ_centred_3x3_mesh_from_the_vacuum_eV": {"r²SCAN+rVV10": [-6.71, -5.08], "HSE06+D3(BJ)": [-7.02, -4.89]}, "the_same_at_the_k_points_of_the_adatom's_runs,_which_can_miss_the_edges": {"r²SCAN+rVV10": [-6.71, -5.08], "HSE06+D3(BJ)": [-7.02, -4.89]}}, "free_atom": {"moment_muB": {"r²SCAN+rVV10": 1.0, "rev-vdW-DF2": 1.0, "PBEsol": 1.0, "HSE06+D3(BJ)": 1.0}}, "notes_on_the_results": {"doubts": ["In r²SCAN+rVV10 the lowest site, saddle of the hop and other site 1 have partly filled or nearly touching levels, so the energy and moment there may depend on the cell and the k-mesh, and no polaron was sought.", "For the lowest site and saddle of the hop, the program warned in HSE06+D3(BJ) of excitonic instability.", "For the lowest site and saddle of the hop, the program warned in HSE06+D3(BJ) that the state's uneven filling of the k-points may be an artefact of exact exchange.", "In HSE06+D3(BJ) the lowest site and saddle of the hop have partly filled or nearly touching levels, so the energy and moment there may depend on the cell and the k-mesh, and no polaron was sought."]}, "run_times": ["r²SCAN+rVV10 scan of a sheet's lattice constant in the DFT code (3 atoms): 15 s on 8 vCPUs (AMD EPYC).", "r²SCAN+rVV10 relaxation of a clean slab (48 atoms): 100 s on 16 vCPUs (AMD EPYC).", "search for sites and paths on the learned potential PET-MAD-S v1.6.0 (49 atoms): 68 s on 8 vCPUs (AMD EPYC).", "r²SCAN+rVV10 single points that steer the search in the DFT code, 4 runs (49 atoms): 48 to 321 s each on 16 vCPUs (AMD EPYC, Intel Xeon).", "search for sites and paths on the learned potential PET-MAD-S v1.6.0, corrected to the DFT points so far, 2 runs (49 atoms): 106 to 142 s each on 8 vCPUs (AMD EPYC, Intel Xeon).", "r²SCAN+rVV10 points that settle a minimum, and its search for lower states, in the DFT code, 2 runs (49 atoms): 251 to 268 s each on 16 vCPUs (AMD EPYC).", "r²SCAN+rVV10 points that settle a saddle, and its search for lower states, in the DFT code (49 atoms): 278 s on 16 vCPUs (AMD EPYC).", "r²SCAN+rVV10 single point of a clean slab, with the search for lower states, in the DFT code (48 atoms): 96 s on 16 vCPUs (AMD EPYC).", "r²SCAN+rVV10 states of a free atom in the DFT code (1 atoms): 28 s on 8 vCPUs (AMD EPYC).", "r²SCAN+rVV10 single point of a clean slab, for its band edges, in the DFT code (48 atoms): 9 s on one H200.", "r²SCAN+rVV10 single points for the adatom's vibrations in the DFT code, 2 runs (49 atoms): 217 to 662 s each on 16 vCPUs (AMD EPYC, Intel Xeon).", "rev-vdW-DF2 scan of a sheet's lattice constant in the DFT code (3 atoms): 22 s on 8 vCPUs (AMD EPYC).", "rev-vdW-DF2 relaxation of a clean slab, 2 runs (48 atoms): 21 to 74 s each on 16 vCPUs (AMD EPYC).", "rev-vdW-DF2 single point of a clean slab, with the search for lower states, in the DFT code (48 atoms): 48 s on 16 vCPUs (AMD EPYC).", "rev-vdW-DF2 states of a free atom in the DFT code (1 atoms): 23 s on 8 vCPUs (AMD EPYC).", "rev-vdW-DF2 points that settle a minimum, and its search for lower states, in the DFT code, 2 runs (49 atoms): 128 to 165 s each on 16 vCPUs (AMD EPYC).", "rev-vdW-DF2 points that settle a saddle, and its search for lower states, in the DFT code (49 atoms): 188 s on 16 vCPUs (AMD EPYC).", "PBEsol scan of a sheet's lattice constant in the DFT code (3 atoms): 12 s on 8 vCPUs (AMD EPYC).", "PBEsol relaxation of a clean slab, 2 runs (48 atoms): 11 to 49 s each on 16 vCPUs (AMD EPYC).", "PBEsol single point of a clean slab, with the search for lower states, in the DFT code (48 atoms): 43 s on 16 vCPUs (AMD EPYC).", "PBEsol states of a free atom in the DFT code (1 atoms): 9 s on 8 vCPUs (AMD EPYC).", "PBEsol points that settle a minimum, and its search for lower states, in the DFT code, 2 runs (49 atoms): 139 to 176 s each on 16 vCPUs (AMD EPYC, Intel Xeon).", "PBEsol points that settle a saddle, and its search for lower states, in the DFT code (49 atoms): 765 s on 16 vCPUs (Intel Xeon).", "HSE06+D3(BJ) single point of a clean slab, with the search for lower states, in the DFT code (48 atoms): 32 s on one H200.", "HSE06+D3(BJ) states of a free atom in the DFT code (1 atoms): 20 s on 8 vCPUs (AMD EPYC).", "HSE06+D3(BJ) single point of a clean slab, for its band edges, in the DFT code (48 atoms): 13 s on one H200.", "HSE06+D3(BJ) single points, with the search for lower states, in the DFT code (49 atoms): 81 s on one H100."]}